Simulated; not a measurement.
{"formula": "Ti4TaRh3", "space_group": "P4/mmm", "property": "relaxed structure and formation energy", "method": {"name": "r²SCAN", "program": "dft", "known_error": "On alloys and other crystals with few anions or none in our tests, it missed measured formation enthalpies by 0.05 eV per atom and volumes by 1.5% on average. Its competing phases and elements may have used any of our builds. Put on one zero, their energies agreed within 0.13 meV per atom in nine of ten, but about one magnetic run in fifty ended in another state."}, "notes": ["A learned potential took the relaxation's first steps, and DFT finished it. No distortion of lower symmetry was looked for, except any that an order of spins or orbitals brings, so the crystal may be unstable against one.", "The values with spin–orbit coupling rest on a further run, with no atom moved. All the others leave it out.", "The hull is built from a list of measured and predicted phases of these elements, in the same method. Most of those were relaxed by a learned potential and then loosely by DFT, which in a few left the potential's cell as it was.", "In our tests the cohesive energies of 22 transition metals missed by 0.4 eV per atom on average, and a compound carries its elements' errors in proportion.", "The states at the Fermi level are averaged over about 0.1 eV.", "A label such as Ti1 counts that element's sites, in the structure's order.", "The formation energy is relative to ω-Ti (lower in r²SCAN than its usual form), bcc Ta and fcc Rh.", "Our list of phases has no other structure of this formula, so none was compared."], "caution": "Some of these results are doubtful; see the notes after them.", "values": {"formation_energy_eV_per_atom": -0.623, "energy_above_hull_meV_per_atom": 42, "cohesive_energy_eV_per_atom": 6.0, "band_gap_eV": 0.0, "states_at_fermi_level_per_eV_per_atom": 0.97, "unenhanced_sommerfeld_coefficient_mJ_per_K2_per_mol_of_atoms": 2.28, "density_g_per_cm3": 9.2, "volume_Å3_per_atom": 15.37, "magnetic_order": "none", "formation_energy_with_spin_orbit_eV_per_atom": -0.624, "band_gap_with_spin_orbit_eV": 0.0, "states_at_fermi_level_with_spin_orbit_per_eV_per_atom": 0.97, "dimensions_of_bonding": 3, "is_polar": false, "nearest_neighbours_Å": {"Ti–Rh": 2.66, "Ti–Ta": 2.8}, "neighbours": {"Ti1": "4 Rh at 2.72 Å, 4 Ta at 2.80 Å and 6 Ti (1 at 3.06, 4 at 3.12 and 1 at 3.44 Å)", "Ti2": "8 Rh (4 at 2.66 and 4 at 2.68 Å) and 6 Ti (1 at 3.03, 1 at 3.06 and 4 at 3.12 Å)", "Ta": "8 Ti at 2.80 Å, 4 Ta at 3.12 Å and 2 Rh at 3.31 Å", "Rh1": "8 Ti at 2.68 Å and 6 Rh (2 at 2.99 and 4 at 3.12 Å)", "Rh2": "8 Ti (4 at 2.66 and 4 at 2.72 Å), 5 Rh (1 at 2.99 and 4 at 3.12 Å) and 1 Ta at 3.31 Å"}, "lowest_mixture_of_other_formulas": [{"formula": "Ti2Rh", "space_group": "I4/mmm", "share_of_atoms": 0.5, "formation_energy_eV_per_atom": -0.667, "structure_is_from": "the Materials Project"}, {"formula": "TiRh", "space_group": "Cmcm", "share_of_atoms": 0.333, "formation_energy_eV_per_atom": -0.814, "structure_is_by_analogy": true}, {"formula": "Ta3Rh", "space_group": "Pm-3n", "share_of_atoms": 0.167, "formation_energy_eV_per_atom": -0.364, "structure_is_by_analogy": true}], "energy_above_that_mixture_meV_per_atom": 42}, "structure": {"cell": {"a": 3.123, "c": 12.603}, "sites": [["Ti", "2g", 0, 0, 0.1365], ["Ti", "2g", 0, 0, 0.3797], ["Ta", "1c", 0.5, 0.5, 0], ["Rh", "1d", 0.5, 0.5, 0.5], ["Rh", "2h", 0.5, 0.5, 0.2627]], "relaxed_in": "r²SCAN", "before_relaxation": {"source": "a calculated one from the Alexandria database", "space_group": "P4/mmm", "cell": {"a": 3.148, "c": 12.584}, "sites": [["Ti", "2g", 0, 0, 0.1349], ["Ti", "2g", 0, 0, 0.3789], ["Ta", "1c", 0.5, 0.5, 0], ["Rh", "1d", 0.5, 0.5, 0.5], ["Rh", "2h", 0.5, 0.5, 0.2617]]}}, "notes_on_the_results": {"notes": ["In a separate calculation of its elastic constants at 0 K, a strain lowered the structure's energy, so it came out mechanically unstable. These values are for it undistorted.", "No lower state came from starting with parallel or opposed spins."]}, "run_times": {"relaxation_and_ground_state": ["The learned potential PET-MAD, first guess at the structure, which DFT may not use (8 atoms): 11 s on 4 vCPUs (AMD EPYC).", "r²SCAN single point, 19 runs: from 4 s (8 atoms, 256 k-points, light settings) to 24 s (16 atoms, 128 k-points, spin-polarised, light settings) on 4 vCPUs (AMD EPYC), summing to 4.7 min.", "r²SCAN single point (16 atoms, 128 k-points, spin-polarised, light settings): 14 s on 16 vCPUs (AMD EPYC).", "r²SCAN relaxation (8 atoms, 288 k-points, 6 steps): 21 s on 4 vCPUs (AMD EPYC).", "r²SCAN single point with band energies (8 atoms, 392 k-points, bands at 198 k-points): 24 s on 4 vCPUs (AMD EPYC).", "r²SCAN single point with density of states (8 atoms, 243 k-points, 1,944-point k-mesh for the density of states): 15 s on 4 vCPUs (AMD EPYC).", "r²SCAN+SOC single point with density of states (8 atoms, 243 k-points, 1,944-point k-mesh for the density of states): 26 s on 16 vCPUs (AMD EPYC).", "Together these used 34 vCPU-minutes."]}}